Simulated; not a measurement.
{"formula": "HfPt", "space_group": "Cmcm", "property": "relaxed structure and ground state", "method": {"name": "r²SCAN-L", "program": "VASP 6.6.1", "in_general": "The crystal is relaxed with density functional theory in VASP, a plane-wave PAW code, using r²SCAN-L, a meta-GGA functional that takes the density's Laplacian in place of the orbitals' kinetic energy, with spin. DFT starts from a learned potential's guess (PET-MAD or PET-OMat) where that lies near the starting structure, and from the starting structure too where the guess goes far. A few collinear magnetic orders are tried wherever a moment survives, and the relaxation keeps the starting symmetry unless such an order lowers it. All this is at 0 K, for perfectly ordered crystals, without zero-point energy, spin–orbit coupling, a Hubbard U or long-range dispersion forces. VASP gives the energies, forces and stresses, and our own optimiser moves the atoms and the cell, with the stress corrected for the finite cutoff. With moments it converges badly in VASP at these settings. In our tests on 16 small magnets a tenth of its runs failed, and only four crystals had a result after four or more hours on 16 CPUs. Four elements that it doesn't take here converged in it to energies that seem too low by over 0.1 eV per atom, and a compound could do the same.", "caveats": ["In our tests this functional took one or more elements, which it isn't run on, to energies that seem too low by over 0.1 eV per atom. A compound could do the same."]}, "structure": {"cell": {"a": 3.408, "b": 10.341, "c": 4.289}, "sites": [["Hf", "4c", 0, 0.1421, 0.25], ["Pt", "4c", 0, 0.4063, 0.25]], "relaxed_in": "r²SCAN-L", "starting_structure": "a calculated one from the Materials Project", "before_relaxation": {"space_group": "Cmcm", "cell": {"a": 3.37, "b": 10.32, "c": 4.263}, "sites": [["Hf", "4c", 0, 0.1423, 0.25], ["Pt", "4c", 0, 0.4069, 0.25]]}}, "values": {"volume_Å3_per_atom": 18.9, "density_g_per_cm3": 16.41, "formation_energy_eV_per_atom": -1.144, "band_gap_eV": 0.0, "magnetic_order": "none"}, "notes_on_the_results": {"notes": ["Relaxed HfPt: space group Cmcm, 4 atoms in the primitive cell, 18.90 Å³ per atom, 16.41 g/cm³", "Neighbours: Hf has 7 Pt (1 at 2.73, 4 at 2.78 and 2 at 2.97 Å) and 8 Hf (2 at 3.41, 4 at 3.53 and 2 at 3.64 Å). Pt has 7 Hf (1 at 2.73, 4 at 2.78 and 2 at 2.97 Å) and 2 Pt at 2.89 Å.", "Formation energy: −1.144 eV per atom, from hcp Hf (space group P6_3/mmc) and fcc Pt (space group Fm-3m).", "Magnetism: no moments. No lower state came from starting with parallel spins.", "Band gap (r²SCAN-L): none, so it is a metal. The density of states at the Fermi level, averaged over about 0.1 eV, is 0.43 per eV per atom."]}, "run_times": {"this_calculation": ["VASP, r²SCAN-L single point, 3 runs (4 atoms, light settings): from 1.7 min (324 k-points) to 2.6 min (72 k-points, spin-polarised) on 4 vCPUs (AMD EPYC), summing to 6.9 min.", "The learned potential PET-OMat, finite-difference Hessian to precondition DFT's relaxation, 2 runs (4 atoms): 9 to 13 s each on 4 vCPUs (AMD EPYC).", "VASP, r²SCAN-L relaxation, 2 runs (4 atoms): 4.4 min (240 k-points, 4 steps) and 14 min (1,536 k-points, 3 steps) on 16 vCPUs (AMD EPYC).", "VASP, r²SCAN-L single point with band energies (4 atoms, 576 k-points, bands at 256 k-points): 2.9 min on 16 vCPUs (AMD EPYC).", "Together these used 6.2 vCPU-hours."]}}